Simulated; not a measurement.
{"formula": "PbSn3Te4", "space_group": "Pm-3m", "property": "a calculation that gave no result", "of": {"calculation": "a search for hops corrected in HSE06", "settings": {"ion": "Te", "by": "interstitial", "charge": 0, "directions": 1}}, "method": {"name": "a search for hops corrected in HSE06, for the crystal as relaxed in r²SCAN+rVV10", "program": "dft"}, "notes": ["Those differ slightly, which adds to the error of any difference between the runs, and can by itself fail a check.", "The remaining notes are on the crystal's structure and ground state.", "Without spin–orbit coupling, the gap in r²SCAN+rVV10 of a compound of Pb, Bi or Po can be far wider than the real one, as it is in PbTe and Bi₂Te₃."], "structure": {"cell": {"a": 6.375}, "sites": [["Pb", "1a", 0, 0, 0], ["Sn", "3c", 0, 0.5, 0.5], ["Te", "1b", 0.5, 0.5, 0.5], ["Te", "3d", 0.5, 0, 0]], "relaxed_in": "r²SCAN+rVV10", "starting_structure": "an ordered model of a disordered alloy, made by putting other elements into a structure from the Materials Project or the Crystallography Open Database and relaxing it with the learned potential PET-OMat"}, "ground_state": {"method": "r²SCAN+rVV10", "program": "dft", "energy_above_hull_meV_per_atom": 5, "magnetic_order": "none"}, "notes_on_the_results": {"notes": ["No barrier is given for interstitial Te in a neutral cell, since HSE06's saddle wasn't reached in 10 steps. The search ran in the learned potential PET-MAD, in a supercell of 64 atoms that repeats every 12.7 Å, with the crystal's lattice held. The supercell is neutral, but its interstitial may pass charge to the crystal's bands, and a real one may be charged. The lattice is r²SCAN+rVV10's, and HSE06's own could give another barrier. Nothing is added to HSE06 for the dispersion forces that the ground state's method has. As the potential relaxes it in this supercell, without DFT, the interstitial can rest in several forms. Form A is at (0.28, 0.28, 0.45), with 2 Sn at 2.85 Å, 1 more Sn at 3.44 Å, 2 Pb at 3.85 to 4.26 Å, 2 Te at 2.78 to 2.97 Å and 2 more Te at 3.81 Å. Form B, which is 0.08 eV higher, is a pair of Te atoms 2.68 Å apart that share one Te1 site. In HSE06, form B is the lowest, and form A is 0.02 eV higher. Energies are counted from the interstitial's lowest form, and the potential's values, in the same supercell, are in brackets. Those, and the lengths of the hops, come from structures that the potential relaxed and DFT didn't. The interstitial's hops calculated in HSE06 are one from form A to form A, in which 2 atoms move together, by 2.02 and 2.02 Å, with its saddle at −0.01 eV (0.08); one from form A to form A, in which 2 atoms move together, by 2.53 and 2.53 Å, at 0.23 eV (0.09); one from form A to form A, in which 2 atoms move together, by 3.64 and 3.64 Å, at 0.36 eV (0.09). DFT's steps broke off before they had settled the saddle at 0.36 eV, so that energy is only the last step's, and is no result. The potential's own energies, on structures that it relaxed and DFT didn't, give 0.09 eV in this supercell. DFT has no energy for the saddle that limits the path, and each figure that it has comes from a run that broke down, so it is no result. DFT starts each form from the potential's structure, and can relax it into another, so two forms with one energy in DFT may have become the same. For such a defect a potential can be much farther from DFT than for a simple ion in a salt. In the supercell the potential has 0.10 eV for the saddle that limits its own easiest path, and on the same structures, with no atom moved, a second potential, PET-OMat, has 0.06 eV."]}, "run_times": {"this_calculation": ["HSE06 single point (8 atoms, 32 k-points): 11 s on 16 vCPUs (AMD EPYC).", "HSE06 single point, 16 runs (65 atoms, 4 k-points, spin-polarised): 3.2 to 4.4 min each on 32 vCPUs, summing to 62 min.", "r²SCAN+rVV10 single point (8 atoms, 32 k-points): 4 s on 4 vCPUs (AMD EPYC).", "r²SCAN+rVV10 single point, 17 runs (65 atoms, 4 k-points, spin-polarised): 38 to 80 s each on 16 vCPUs, summing to 15 min.", "The learned potential PET-MAD, relaxations and nudged elastic bands for an interstitial's hops (65 atoms, at least 10 paths, minima and saddles relaxed again with 257 atoms): 14 min on 16 vCPUs (Intel Xeon).", "The learned potential PET-MAD, finite-difference Hessian to precondition DFT's steps, 5 runs (65 atoms): 44 to 52 s each on 4 vCPUs (AMD EPYC), summing to 3.9 min.", "HSE06 single point, 3 runs (65 atoms, 4 k-points, spin-polarised): 54 min to 4.5 h each on 32 vCPUs (AMD EPYC), summing to 6.6 h.", "Together these used 252 vCPU-hours."]}}